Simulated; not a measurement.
{"formula": "PbGa2O4", "space_group": "Ama2", "property": "Bader charges", "method": {"name": "r²SCAN, with Bader's analysis of the density", "program": "our DFT code", "known_error": "In our tests on over 100 crystals, our DFT code's and VASP's mean charges of an element differed by 0.01 e in the median, and by about 0.3 e at most, in perchlorates, where our DFT code's match a calculation with all the electrons."}, "notes": ["A Bader charge is not an oxidation state: in a salt it's usually smaller, and in an alloy it also counts how the atoms share the space.", "Our own script averages the atoms' charges, and gives any maximum of the density on a bond between two like atoms of a non-metal or metalloid to those atoms.", "The values leave out spin–orbit coupling.", "The remaining notes are on the crystal's structure and ground state.", "The gap in r²SCAN is typically 20 to 30% too narrow, by our tests.", "With spin–orbit coupling a gap in r²SCAN is usually too narrow, so it needn't be nearer the real one than the gap without."], "values": {"mean_charges_e": {"Pb": 1.41, "Ga": 1.93, "O": -1.32}, "mean_basin_volumes_Å3": {"Pb": 24.6, "Ga": 9.1, "O": 15.8}}, "structure": {"cell": {"a": 8.587, "b": 9.433, "c": 5.236}, "sites": [["Pb", "4b", 0.25, 0.028, 0], ["Ga", "8c", 0.0524, 0.1726, 0.4635], ["O", "4a", 0, 0, 0.3268], ["O", "4b", 0.25, 0.1898, 0.3223], ["O", "8c", 0.0608, 0.1839, 0.8125]], "relaxed_in": "r²SCAN", "starting_structure": "a measured one from the Crystallography Open Database"}, "ground_state": {"method": "r²SCAN", "program": "our DFT code", "energy_above_hull_meV_per_atom": 1, "magnetic_order": "none"}, "run_times": {"this_property": ["Our DFT code, r²SCAN single point with Bader charges (14 atoms, 180 k-points): 39 s on 4 vCPUs (AMD EPYC)."]}}